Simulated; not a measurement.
{"formula": "LiBaCu2P2", "space_group": "P-3m1", "property": "optical response and colour of a metal", "method": {"name": "r²SCAN", "program": "dft", "known_error": "In our tests on 21 metals, its reflectance near 633 nm missed the measured one by 4 percentage points in the median, but by 19 to 28 in copper, TiN and AuAl₂, and in an earlier test by 38 in VN."}, "notes": ["The spectrum is that of independent particles, without local fields or spin–orbit coupling. The free electrons' damping isn't calculated, but taken as 0.1 eV. The transitions between bands are smeared by 0.1 eV, and their lifetimes, which would smooth peaks and dips, are left out.", "A reflectance is a flat surface's at normal incidence, and the colour is that of its mirror reflection in daylight. They and ε are means over polarisations. The film is free-standing and has that mean ε, and the sunlight is AM1.5G. The sphere is far smaller than the wavelength, and a value for a range is a mean over photon energy. The dip is the lowest clear local minimum from 390 to 750 nm, and its place is only rough.", "r²SCAN puts the filled d bands of Cu too high, so any transitions from them begin too low, in a true metal by some tenths of an eV.", "The lowest plasmon is taken as the first energy at which ε₁ rises through zero with an ε₂ under 2, or under 5 if that zero is sharp. The strongest peak of energy loss can lie far higher. Over 8 eV ε₁ often grazes zero, so the plasmon can be many eV wide, and another zero could have counted. Its energy hasn't been tested against measurement."], "values": {"unscreened_plasma_energy_of_free_electrons_eV": 3.52, "least_unscreened_plasma_energy_over_polarisations_eV": 2.96, "polarisation_of_plasmon_and_onset": "across c", "lowest_plasmon_eV": 12.77, "interband_onset_eV": null, "reflectance_percent": {"450 nm": 28, "550 nm": 25, "633 nm": 28, "650 nm": 29}, "permittivity_at_633_nm": {"ε1": 3.3, "ε2": 6.4}, "dip_in_reflectance": {"wavelength_nm": 490, "reflectance_percent": 25}, "interband_ε2": {"0.5 eV": 23, "0.75 eV": 13, "1 eV": 9.1, "1.25 eV": 7.8, "1.5 eV": 6.5, "2 eV": 6.1, "3 eV": 7.0, "5 eV": 11}, "colour_CIELAB": {"L*": 58, "a*": 4, "b*": -2, "C*": 5}, "sunlight_absorbed_by_an_opaque_piece_percent": 61, "daylight_through_a_10_nm_film_percent": 57, "width_of_hyperbolic_range_eV": 0.0, "absorption_of_a_small_sphere_in_water_um2_per_um3": {"400 to 700 nm": 14, "700 to 1350 nm": 14}, "mean_interband_ε2_from_800_to_2500_nm": 11}, "structure": {"cell": {"a": 4.055, "c": 7.434}, "sites": [["Li", "1a", 0, 0, 0], ["Ba", "1b", 0, 0, 0.5], ["Cu", "2d", "1/3", "2/3", 0.1374], ["P", "2d", "1/3", "2/3", 0.8021]], "relaxed_in": "r²SCAN", "starting_structure": "a calculated one, made by putting other elements into a structure from the Materials Project or the Crystallography Open Database and relaxing it with the learned potential PET-OMat"}, "ground_state": {"method": "r²SCAN", "program": "dft", "energy_above_hull_meV_per_atom": 21, "magnetic_order": "none"}, "notes_on_the_results": {"notes": ["The free electrons' plasma energy is 3.52 eV (3.8 across c and 3.0 along c). The plasmon is given for light polarised across c, where the crystal conducts best. That polarisation's ε₁ first rises through zero at 1.52 eV, but with an ε₂ of 5.9 that is too damped to count as a plasmon. The lowest zero that is sharp, or has little loss, is the plasmon at 12.77 eV.", "Up to 8 eV, the mean ε₂ of the transitions between bands has a local peak of 11 at 5.2 eV. For light polarised across c, the ε₂ of the transitions between bands is already over 1 at 0.3 eV, the lowest energy that is looked at, so no onset is given. A clear window, in which it stays under 1 just above the plasmon, is looked for only where the plasmon lies under 5 eV.", "At 633 nm, depending on the polarisation, it reflects 27% across c and 31% along c, a contrast of 4 points.", "Between 0.5 and 5 eV, a small sphere of it in water absorbs with its most prominent peak at 1.43 eV, where its cross-section for each volume is 18 μm² per μm³ and ε is −1.1 + 6.2i for the polarisation that absorbs most. By 5 eV that cross-section has risen further, to 39. The sphere's plasmon needs ε₁ near −3.5 and a small ε₂.", "From 0.83 eV to 1.51 eV, ε₁ is negative for one polarisation and positive for another, and that is the widest of several such stretches. But to count as hyperbolic it has to be larger in size than ε₂ in both, and no such range is 0.05 eV wide. Within that stretch it comes nearest at 1.40 eV, where ε is −1.6 + 6.3i across c and 2.3 + 9.5i along c."]}, "run_times": {"this_property": ["r²SCAN single point with independent-particle optics (6 atoms, 648 k-points, 68 bands, k·p interpolation between the k-points): 57 s on 4 vCPUs (Intel Xeon)."]}}